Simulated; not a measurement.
{"material": "amorphous SiO₂/largely crystalline HfO₂ with an oxide layer of 75% Y and 25% W", "family": "dipole layers between amorphous silica and largely crystalline hafnia", "design": {"dopant": "Y", "codopant": "W", "share": 25}, "added_cations_1e14_per_cm2": {"W": 1.81, "Y": 5.44}, "method": "Learned potentials made this structure. NEP89 quenched the two films, and PET-MAD relaxed them, and then, with every mass set to 25 u, melted the middle of the stack at 5000 K, held it at 3200 K for 4.5 ps, cooled it to 1400 K in 9 ps and then to 100 K, and relaxed it. r²SCAN at 500 eV (PAW, Γ point, dipole correction) then relaxed it for up to 12 steps, towards 0.12 eV/Å. Atoms tagged 0 stayed where the potentials put them, and those tagged 2 moved as one body. The undoped stacks' and crystalline oxides' values were calculated beforehand in the DFT code, with the same PAW files. A threshold shift is the vacuum step of a blank, which is the same stack with a layer of HfO₂, less this stack's.", "check_against_measurements": "This method missed its check: for six elements, differences between mean shifts were 0.32 V off, where 0.25 was allowed and predicting no change gives 0.44. That supports a large change's direction, and not its size. The other quantities are unchecked. No measured shift was compared for W. Measured with Y alone, in other stacks: −0.14 V for 0.1 nm of its oxide, and −0.22 V for 0.7 nm (Zheng et al., IEEE Transactions on Electron Devices, 2022).", "limits": "There is no silicon channel, gate metal or fixed charge, and the layer was put at the interface by hand. The potentials have no explicit long-range electrostatics. PET-MAD's energies favour large dipoles more than r²SCAN's do, so it probably exaggerates differences between layers. The slab's free faces can set its gap. The melt's height is fixed by an assumed volume for each oxide, which the added thickness mostly repeats.", "note": "This is one small glass. Its step scatters from glass to glass by 0.6 to 1.2 V, depending on the layer, so only the mean of many is a prediction. A state's shares are as the DFT code divides it among the atoms, and another division would give other shares.", "zero_of_the_shifts": "The blank only adds HfO₂ to HfO₂, which should shift nothing, yet its vacuum step lies 0.26 ± 0.05 V from that of the stack with no layer, for an unknown cause. So the zero of these shifts is unsure by about that much, and those from the blank were mostly more negative than the measured ones.", "threshold_shift_of_all_cells_V": {"mean": -0.401, "standard_error": 0.072, "cells": 128, "mean_from_the_stack_with_no_layer": -0.137}, "r2SCAN": {"vacuum_step_hafnia_less_silica_eV": -0.653, "slab_gap_eV": 2.817, "highest_filled_state_shares": {"O": 0.95, "Si": 0.0, "Hf": 0.05, "Y": 0.0, "W": 0.0}, "lowest_empty_state_shares": {"O": 0.39, "Si": 0.0, "Hf": 0.04, "Y": 0.04, "W": 0.52}, "threshold_shift_V": -1.242, "largest_force_left_eV_per_angstrom": 0.107, "dopants": {"W": {"effective_coordination_number": 4.72, "oxygen_bond_angstrom": 1.857, "share_of_its_oxygens_on_Si": 0.0, "share_of_its_oxygens_on_Hf": 0.73}, "Y": {"effective_coordination_number": 5.44, "oxygen_bond_angstrom": 2.28, "share_of_its_oxygens_on_Si": 0.57, "share_of_its_oxygens_on_Hf": 0.39}}, "Si_O_Si_bridges": 41, "oxygens_on_one_Si": 14, "O_O_bonds": 0}, "structure_from_the_learned_potentials": {"cell_angstrom": [10.5, 10.5, 30.0], "elements": "O O O O Si Si O Si Si Si Si O O Si O O O O Si O O O Si O O O Si Si O Si Si Si Si O O O O Si O O O Si O Si O O O O Si O O O O O O Si Si O Si O O O O O Si O O O O Si O O Hf O O O O O O O O O O O O O O Hf O Hf O Hf O O Hf O O O O O Hf Hf O Hf O O O O O Hf O Hf Hf Hf O Hf O Hf O Hf O O O O O O Hf Hf Hf O Hf O O O Hf Hf Hf O O O O Hf Hf O O O O Y O O O W Y O O O O Y Y O O O O W Y O Y", "tags": "11100110101111110100100100100100010101110111101110000011010011101010010111211112112221122211221212112121222222211222121212121112221211212112111211111111111111111111111", "positions_angstrom": [[1.572, 3.871, 11.01], [4.672, 0.38, 18.434], [0.298, 6.128, 14.549], [1.158, 9.436, 7.46], [10.282, 9.322, 8.266], [2.334, 0.221, 15.483], [6.549, 8.664, 11.354], [3.871, 9.848, 6.775], [1.496, 2.236, 11.285], [7.702, 5.45, 6.726], [3.567, 0.35, 9.663], [4.138, 6.606, 10.962], [0.861, 6.62, 10.687], [7.5, 7.38, 11.647], [5.659, 0.069, 12.928], [9.128, 3.431, 12.977], [6.388, 6.367, 6.527], [0.153, 8.752, 12.451], [8.786, 3.986, 9.119], [4.925, 8.612, 6.605], [10.214, 4.658, 9.381], [4.45, 1.598, 9.096], [5.206, 7.167, 7.288], [7.894, 1.266, 12.15], [5.641, 7.363, 8.852], [8.546, 9.056, 5.686], [4.067, 6.616, 12.598], [4.771, 2.083, 7.583], [7.656, 3.997, 5.992], [1.115, 5.11, 10.035], [1.164, 9.407, 5.848], [3.706, 4.853, 8.183], [9.131, 0.048, 6.09], [4.934, 4.852, 9.27], [3.899, 6.18, 7.247], [8.223, 3.382, 10.535], [9.299, 10.493, 7.719], [8.938, 2.431, 11.707], [4.238, 9.959, 10.844], [4.888, 5.346, 13.216], [9.624, 7.906, 7.806], [10.45, 7.991, 10.999], [2.53, 6.419, 13.055], [6.721, 1.239, 13.307], [1.706, 9.776, 14.313], [0.422, 7.996, 5.44], [2.261, 1.168, 10.291], [6.723, 6.059, 10.902], [5.375, 6.236, 9.991], [3.931, 3.467, 7.351], [6.352, 2.299, 7.451], [4.395, 0.877, 6.54], [0.125, 0.099, 5.383], [2.744, 9.601, 5.59], [9.972, 0.593, 13.985], [0.151, 9.609, 13.858], [9.46, 7.758, 6.17], [8.904, 7.539, 10.885], [7.792, 2.586, 6.797], [8.871, 6.288, 5.95], [5.984, 2.692, 13.228], [10.383, 1.871, 11.207], [7.639, 6.827, 13.124], [8.246, 1.367, 5.807], [5.205, 9.334, 12.001], [8.867, 2.793, 8.008], [2.022, 2.161, 12.819], [2.251, 5.004, 8.882], [7.91, 5.144, 8.332], [1.884, 5.882, 14.435], [3.472, 9.816, 8.362], [0.142, 9.146, 9.845], [1.855, 5.555, 19.168], [8.786, 6.458, 16.515], [1.479, 9.469, 24.614], [5.413, 8.57, 16.001], [3.0, 9.724, 16.619], [8.393, 5.911, 20.99], [4.986, 6.172, 16.696], [6.721, 5.971, 24.617], [3.021, 9.577, 20.566], [1.209, 1.324, 16.028], [1.793, 7.719, 22.797], [9.536, 9.474, 24.564], [9.533, 5.978, 24.572], [5.593, 6.04, 20.556], [2.143, 4.293, 14.643], [5.574, 0.721, 24.186], [4.324, 4.228, 22.604], [8.166, 5.975, 23.095], [2.89, 7.669, 18.789], [4.462, 7.6, 20.416], [4.323, 0.722, 22.599], [7.049, 4.223, 22.801], [5.294, 4.294, 17.459], [7.048, 0.723, 22.801], [0.296, 6.248, 20.23], [4.279, 5.981, 24.562], [9.122, 3.993, 18.604], [5.529, 8.012, 18.604], [5.578, 4.223, 24.189], [4.535, 0.668, 20.355], [7.048, 7.723, 22.804], [4.555, 4.332, 20.537], [1.797, 0.721, 22.797], [9.576, 0.723, 22.611], [9.535, 2.473, 24.566], [6.722, 9.473, 24.617], [1.794, 4.225, 22.792], [2.911, 9.471, 23.081], [4.28, 9.474, 24.554], [6.962, 9.5, 19.408], [3.783, 7.784, 16.818], [0.331, 0.721, 24.192], [9.575, 4.225, 22.612], [5.573, 7.722, 24.19], [1.017, 3.77, 19.677], [0.332, 4.222, 24.193], [4.719, 3.075, 16.092], [0.329, 7.72, 24.195], [0.435, 9.008, 20.313], [1.478, 5.968, 24.615], [1.532, 0.606, 18.819], [1.478, 2.475, 24.608], [9.124, 1.276, 18.047], [8.516, 2.793, 20.873], [7.698, 2.396, 19.108], [2.914, 5.973, 23.084], [8.164, 9.473, 23.093], [4.281, 2.474, 24.553], [9.725, 4.426, 20.537], [6.722, 2.472, 24.613], [5.51, 9.31, 20.792], [7.211, 3.06, 17.129], [8.166, 2.472, 23.092], [6.825, 7.436, 17.165], [2.913, 2.474, 23.079], [3.65, 2.441, 20.864], [5.901, 3.45, 19.316], [9.576, 7.72, 22.611], [2.394, 6.962, 15.615], [0.148, 7.162, 16.26], [9.293, 7.641, 20.469], [4.323, 7.721, 22.601], [0.718, 8.652, 17.695], [7.284, 9.701, 17.276], [9.903, 8.853, 15.146], [8.835, 0.184, 16.075], [3.645, 4.612, 18.674], [7.129, 0.89, 14.861], [9.844, 3.502, 16.148], [8.341, 4.507, 16.669], [0.439, 2.448, 17.943], [0.911, 5.763, 17.48], [8.25, 9.316, 20.941], [8.172, 7.849, 18.808], [3.637, 0.995, 14.918], [0.373, 2.729, 14.244], [7.061, 4.744, 12.982], [4.513, 8.169, 12.917], [6.648, 0.936, 19.941], [7.04, 5.447, 17.773], [3.055, 5.938, 20.916], [1.65, 9.373, 19.117], [5.256, 0.311, 16.351], [7.499, 4.631, 15.13], [3.939, 3.073, 14.088]]}, "structure_after_r2SCAN": {"cell_angstrom": [10.5, 10.5, 30.0], "elements": "O O O O Si Si O Si Si Si Si O O Si O O O O Si O O O Si O O O Si Si O Si Si Si Si O O O O Si O O O Si O Si O O O O Si O O O O O O Si Si O Si O O O O O Si O O O O Si O O Hf O O O O O O O O O O O O O O Hf O Hf O Hf O O Hf O O O O O Hf Hf O Hf O O O O O Hf O Hf Hf Hf O Hf O Hf O Hf O O O O O O Hf Hf Hf O Hf O O O Hf Hf Hf O O O O Hf Hf O O O O Y O O O W Y O O O O Y Y O O O O W Y O Y", "tags": "11100110101111110100100100100100010101110111101110000011010011101010010111211112112221122211221212112121222222211222121212121112221211212112111211111111111111111111111", "positions_angstrom": [[1.573, 3.856, 10.99], [4.685, 0.368, 18.24], [0.323, 6.101, 14.392], [1.158, 9.436, 7.46], [10.282, 9.322, 8.266], [2.38, 0.193, 15.339], [6.553, 8.637, 11.302], [3.871, 9.848, 6.775], [1.493, 2.212, 11.212], [7.702, 5.45, 6.726], [3.57, 0.343, 9.648], [4.153, 6.605, 10.898], [0.863, 6.606, 10.648], [7.516, 7.364, 11.597], [5.688, 0.024, 12.886], [9.137, 3.371, 12.912], [6.388, 6.367, 6.527], [0.158, 8.703, 12.393], [8.786, 3.986, 9.119], [4.925, 8.612, 6.605], [10.217, 4.637, 9.378], [4.45, 1.598, 9.096], [5.206, 7.167, 7.288], [7.913, 1.201, 12.038], [5.641, 7.363, 8.852], [8.546, 9.056, 5.686], [4.088, 6.588, 12.527], [4.771, 2.083, 7.583], [7.656, 3.997, 5.992], [1.115, 5.099, 10.025], [1.164, 9.407, 5.848], [3.706, 4.853, 8.183], [9.131, 0.048, 6.09], [4.95, 4.834, 9.247], [3.899, 6.18, 7.247], [8.2, 3.385, 10.52], [9.299, 10.493, 7.719], [8.944, 2.388, 11.64], [4.236, 9.96, 10.831], [4.915, 5.316, 13.114], [9.624, 7.906, 7.806], [10.45, 7.965, 10.952], [2.545, 6.373, 12.928], [6.745, 1.216, 13.195], [1.733, 9.742, 14.187], [0.422, 7.996, 5.44], [2.242, 1.148, 10.215], [6.749, 6.039, 10.848], [5.397, 6.217, 9.96], [3.931, 3.467, 7.351], [6.352, 2.299, 7.451], [4.395, 0.877, 6.54], [0.125, 0.099, 5.383], [2.744, 9.601, 5.59], [10.001, 0.576, 13.855], [0.172, 9.592, 13.765], [9.46, 7.758, 6.17], [8.906, 7.517, 10.814], [7.792, 2.586, 6.797], [8.871, 6.288, 5.95], [6.004, 2.66, 13.069], [10.382, 1.863, 11.096], [7.657, 6.806, 13.067], [8.246, 1.367, 5.807], [5.214, 9.304, 11.96], [8.867, 2.793, 8.008], [2.037, 2.106, 12.727], [2.251, 5.004, 8.882], [7.91, 5.144, 8.332], [1.906, 5.842, 14.309], [3.472, 9.816, 8.362], [0.149, 9.146, 9.833], [1.894, 5.521, 18.988], [8.822, 6.4, 16.344], [1.534, 9.426, 24.418], [5.453, 8.539, 15.821], [3.037, 9.686, 16.464], [8.441, 5.881, 20.791], [5.025, 6.138, 16.508], [6.776, 5.928, 24.421], [3.066, 9.538, 20.38], [1.263, 1.299, 15.876], [1.848, 7.676, 22.602], [9.591, 9.431, 24.369], [9.588, 5.935, 24.376], [5.633, 5.992, 20.358], [2.165, 4.256, 14.515], [5.629, 0.678, 23.99], [4.378, 4.186, 22.408], [8.22, 5.932, 22.899], [2.936, 7.622, 18.624], [4.514, 7.553, 20.231], [4.378, 0.679, 22.404], [7.104, 4.18, 22.606], [5.314, 4.266, 17.286], [7.103, 0.68, 22.605], [0.345, 6.22, 20.053], [4.334, 5.938, 24.367], [9.142, 3.975, 18.436], [5.573, 7.968, 18.413], [5.632, 4.18, 23.993], [4.581, 0.631, 20.169], [7.102, 7.68, 22.608], [4.587, 4.289, 20.351], [1.852, 0.678, 22.601], [9.631, 0.68, 22.415], [9.59, 2.43, 24.37], [6.777, 9.43, 24.421], [1.849, 4.182, 22.596], [2.966, 9.428, 22.885], [4.335, 9.431, 24.358], [7.01, 9.454, 19.226], [3.838, 7.755, 16.66], [0.386, 0.678, 23.996], [9.63, 4.182, 22.416], [5.628, 7.679, 23.994], [1.059, 3.746, 19.498], [0.386, 4.179, 23.997], [4.738, 3.054, 15.92], [0.384, 7.677, 24.0], [0.469, 8.995, 20.132], [1.533, 5.925, 24.42], [1.542, 0.57, 18.649], [1.533, 2.432, 24.413], [9.159, 1.257, 17.888], [8.563, 2.75, 20.69], [7.726, 2.366, 18.946], [2.969, 5.93, 22.888], [8.218, 9.43, 22.898], [4.336, 2.431, 24.358], [9.766, 4.395, 20.359], [6.777, 2.43, 24.417], [5.55, 9.272, 20.598], [7.237, 3.018, 16.963], [8.221, 2.43, 22.896], [6.869, 7.403, 16.971], [2.968, 2.431, 22.883], [3.686, 2.4, 20.679], [5.933, 3.408, 19.139], [9.631, 7.677, 22.415], [2.426, 6.911, 15.476], [0.171, 7.123, 16.112], [9.345, 7.604, 20.272], [4.378, 7.678, 22.406], [0.783, 8.592, 17.527], [7.315, 9.679, 17.1], [9.922, 8.847, 15.048], [8.861, 0.192, 15.943], [3.673, 4.567, 18.484], [7.172, 0.913, 14.742], [9.867, 3.454, 16.009], [8.367, 4.466, 16.531], [0.491, 2.414, 17.796], [0.924, 5.714, 17.309], [8.292, 9.266, 20.748], [8.235, 7.818, 18.598], [3.677, 0.959, 14.761], [0.406, 2.712, 14.151], [7.088, 4.707, 12.867], [4.526, 8.136, 12.87], [6.684, 0.888, 19.744], [7.062, 5.414, 17.616], [3.102, 5.891, 20.725], [1.698, 9.34, 18.949], [5.309, 0.275, 16.178], [7.533, 4.579, 14.98], [3.956, 3.032, 13.937]]}, "run_times": ["melt and quench of 2 cells with the learned potential PET-MAD, 64 runs (167 atoms): 2,083 to 6,681 s each on 4 vCPUs (AMD EPYC, Intel Xeon).", "r²SCAN relaxation, 128 runs (167 atoms): 107 to 625 s each on 16 vCPUs (AMD EPYC, Intel Xeon).", "HSE06 single point, 4 runs (167 atoms): 434 to 575 s each on 16 vCPUs (AMD EPYC)."]}